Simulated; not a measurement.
{"title": "Cl₂ breaking the Si–Si back bond of (*Si)₂SiCl₂, on Si(100)-(2×1), with one H on each dimer atom (after 1 HCl)", "sort": "cleavage of a back bond", "process": "chemical etching, by neutral molecules or atoms in a vacuum, with no ions, light or solvent", "equation": "(*Si)₂SiCl₂ + Cl₂(g) → (*Si)SiCl₃ + *SiCl", "notation": "A star marks an atom that is bound to the rest of the solid, a dot a dangling bond, and (g) one molecule or atom in the gas.", "surface": "Si(100)-(2×1), with one H on each dimer atom. On the reacting Si atom, Cl took the place of H. The surface had already been through (*Si)₂(*SiH)SiCl + HCl(g) → (*Si)₂SiCl₂ + *SiH₂. Each earlier step gave the lowest such product that a search found, whatever its barrier.", "molecules": ["Cl₂, chlorine"], "series": [{"series": "A molecule breaks one of a surface atom's bonds (the proton's relay: none; the surface: Si(100)-(2×1), with one H on each dimer atom; the site: 1; the bond: to *Si (a back bond); the atom's end groups: Cl₂; the atom's bonds to the solid: 2; the earlier steps: 1 × HCl)", "what_changes": "the etchant", "here": "Cl₂"}, {"series": "A molecule breaks one of a surface atom's bonds (the etchant: Cl₂; the proton's relay: none; the atom's end groups: Cl₂; the atom's bonds to the solid: 2; the earlier steps: 1 × HCl; the kind of bond: one to the solid)", "what_changes": "the surface and its site, and where an atom has unlike bonds the one that breaks", "here": "Si(100)-(2×1), with one H on each dimer atom; site 1; (*Si)₂SiCl₂; bond to *Si (a back bond)"}, {"series": "A molecule breaks one of a surface atom's bonds (the etchant: Cl₂; the proton's relay: none; the surface: Si(100)-(2×1), with one H on each dimer atom; the site: 1; the atom's end groups at first: Cl; the kind of bond: one to the solid; the earlier steps' gas: HCl)", "what_changes": "the number of earlier steps on that atom, and where an atom has unlike bonds the one that breaks", "here": "1, (*Si)₂SiCl₂, bond to *Si (a back bond)"}, {"series": "A molecule breaks one of a surface atom's bonds (the etchant: X₂; the proton's relay: none; the surface: Si(100)-(2×1), with one H on each dimer atom; the site: 1; the bond: to *Si (a back bond); the atom's end groups: X₂; the atom's bonds to the solid: 2; the earlier steps: 1 × HX)", "what_changes": "the halogen X", "here": "Cl"}], "method": {"slab": "The slab was cut from the bulk crystal, with 7 atomic layers and an H-capped back. The lowest 2 layers and their H are held. For this record DFT relaxed all but the 32 held atoms of the slab's 82 (Si₅₆H₂₄Cl₂), in a periodic cell of 10.87 by 10.87 Å at 90° (1.18 nm²) that is 27.5 Å high.", "dft": "Plane-wave PAW DFT, with a cutoff of 510 eV (around which the plane waves fade out), a 2×2 mesh of k-points shifted from Γ by 0.5 and 0.5 of a step, Gaussian smearing of 0.01 eV and a dipole correction. Each gas is one molecule in a box, at the same cutoff. Structures were converged on r²SCAN+rVV10's own forces, to 0.03 eV/Å unless a doubt says otherwise, by our optimiser, in which a learned potential only chooses the next point. Each energy is then a single point with a search for lower electronic states, magnetic ones included. The values in HSE06-D3(BJ), rev-vdW-DF2, RPBE and ωB97M-V are such single points on r²SCAN+rVV10's structures, and not those methods' own minima or saddles. RPBE has no dispersion term, so can put a state that dispersion binds, as it does a large adsorbed molecule, far too high.", "search": "Paths were searched with the potential PET-MAD (PET-MAD-S 1.6, learned from r²SCAN without spin), with D3(BJ) added. From 2 choices of reacting atoms it relaxed 96 poses with the bonds half made, tried to climb from 2 of them to saddles, and drove the bonds from 10 other starts, and found 10 paths, repeats included. One of the lowest paths was then tried in DFT. A path, or another reaction altogether, may exist. Beside those counts, a second search from 22 new starts, with another learned potential, offered DFT no further path. Paths that begin after some other reaction were refused. That was so for 1 of the first search's tries, so another reaction may come first. Products with no other broken bond were also sought from every side of the bond. A further try sought open lines along which to lead the etchant to the bond, but none looked promising in PET-MAD, so DFT followed none. The adsorbed complex was relaxed from a minimum that this try or an earlier search had met.", "zero_point_terms": "They are harmonic, from the vibrations of 14 atoms at and around the reacting bonds, with all the others held.", "warnings": "The optimiser's points go through the program's interface for dynamics, which can warn of a trajectory's energy whenever the search jumps to an unrelated structure. A real change of electronic state at a given structure shows against its single point, and is then listed as a doubt."}, "known_errors": ["Where 17 saddles from the same search were set against experiments, mostly for small molecules on silicon and metals, r²SCAN+rVV10's energy from the gas was off by 0.38 eV on average (70% of their mean size), and too low in 16. Against seven measured activation energies of eliminations from silanes, halodisilanes and germanes in the gas, r²SCAN+rVV10 with zero-point terms was off by 0.18 eV on average (8%), and missed our mark on the changes between like reactions (0.28 eV off, or about 100% of their mean size). On those molecules ωB97M-V (7%) and CCSD(T) (5%) met our marks. The highest step of one atom's removal didn't predict the measured activation energies of eight whole etches of Si and SiO₂, and missed our mark. Three of those, all by halogens or their atoms, had a stage for which no path to a stable product was found, and the other five were off by 0.8 eV on average (about 80%).", "In a random 44 steps with a whole barrier, a harder search from another seed moved that by a mean 0.04 eV (3%), and lowered no highest saddle by over 0.05 eV, but in two it found only a barrier 0.3 or 0.5 eV (5 or 48%) higher. Of eight with a partial or stray path, it lowered one by 1.05 eV (75% of those barriers' mean). Of 11 with no barrier, it gave a saddle in one. ", "Energies are electronic ones, extrapolated to no smearing, with no zero-point, thermal or entropy terms and no spin–orbit coupling. They hold for this slab and coverage, and the slab's size wasn't varied for this case.", "A surface that earlier steps prepared may not be in its lowest form. "], "doubts": ["In this step both of the molecule's halves form new bonds. A step in which one atom is taken and the rest escapes as a radical wasn't searched, and may be easier.", "This is the flat monohydride, whereas a wafer that was last cleaned in HF is rougher and richer in H."], "reacting_bonds": {"mechanism_searched": "The reacting Si atom gains Cl, and the Si atom from which it parts gains Cl.", "where_the_product's_search_began": "directly", "bonds_to_form": ["Si49–Cl83", "Si41–Cl84"], "bonds_to_break": ["Cl83–Cl84", "Si49–Si41"]}, "outcome": "No path for this step was found, so the barrier is unknown. The search ended thus: “The etchant had already reacted where the path began.” The product is the lowest that a separate search with the potential found, relaxed by DFT. That was the first search's, and a lower one was then found.", "values": [{"quantity": "barrier", "definition": "No path was found.", "eV": null}, {"quantity": "adsorption energy", "definition": "The energy of the adsorbed complex less that of the reactants apart. It's negative where the gas binds, before it reacts. Only places near the reacting sites were searched.", "eV": {"r²SCAN+rVV10": -0.28, "HSE06-D3(BJ)": -0.31, "rev-vdW-DF2": -0.29, "RPBE": 0.14, "ωB97M-V": -0.24}, "agreement": "The slab's 4 methods with dispersion agree on the sign, and span 0.07 eV, or 25% of r²SCAN+rVV10's value. RPBE, without dispersion, has the opposite sign to r²SCAN+rVV10.", "zero_point_term_to_add_eV": {"r²SCAN+rVV10": 0.01}}, {"quantity": "reaction energy", "definition": "The energy of the surface after the step less that of the reactants apart. It's negative where the step releases energy.", "eV": {"r²SCAN+rVV10": -2.18, "HSE06-D3(BJ)": -2.06, "rev-vdW-DF2": -2.0, "RPBE": -1.21, "ωB97M-V": -2.3}, "agreement": "The slab's 4 methods with dispersion agree on the sign, and span 0.30 eV, or 14% of r²SCAN+rVV10's value. RPBE, without dispersion, has the same sign as r²SCAN+rVV10.", "zero_point_term_to_add_eV": {"r²SCAN+rVV10": 0.04}}, {"quantity": "reaction energy to the lowest product found", "definition": "The same equation's energy, to the lowest product of a separate search over sites and conformers, which a learned potential proposed and DFT relaxed. No path to that product was calculated. This case's series take this value. Its route or site: directly. In it Si41 is bonded to Cl84, Si50, Si37 and Si34; Si49 is bonded to Cl83, Cl80, Cl81 and Si48; Cl83 is bonded to Si49; Cl84 is bonded to Si41.", "eV": {"r²SCAN+rVV10": -2.53, "HSE06-D3(BJ)": -2.45, "rev-vdW-DF2": -2.31, "RPBE": -1.46, "ωB97M-V": -2.68}, "agreement": "The slab's 4 methods with dispersion agree on the sign, and span 0.37 eV, or 15% of r²SCAN+rVV10's value. RPBE, without dispersion, has the same sign as r²SCAN+rVV10."}], "states": {"about": "All of these are r²SCAN+rVV10's, unless a key names another method. An atom's number is its place in the cell, and a bonded neighbour is any atom within about 1.3 times the sum of the covalent radii, which at a saddle can be a mere contact. Energies count from the surface before the step, with any arriving gas far away. Stiff vibrations are the harmonic ones above 1300 cm⁻¹, of the atoms around the reacting bonds alone. Bader's charges are left out where their basins were doubtful, and on a slab with covalent bonds between like atoms, where their signs can mislead. Löwdin's are on another scale, and are too positive by the electrons that their orbitals miss, as their mean shows. A slab's gap and edges are those of the whole thin slab at its k-points, surface states and underside included, so they aren't the material's own. Those points omit Γ, so they can overstate even the slab's gap, and serve only to compare states. Where a molecule has no bound empty level, its LUMO is a state of its box. The dipole is the whole cell's, and is positive where its positive end is on top.", "in_order": [{"state": "the surface before the step", "is": "a minimum", "lengths_Å": {"Si49–Si41": 2.34}, "stiff_vibrations_per_cm": [2166, 2169], "bonded_neighbours_Å": {"Si41": "Si49 2.34, Si37 2.35, Si50 2.36, Si34 2.37", "Si49": "Cl80 2.07, Cl81 2.07, Si48 2.34, Si41 2.34"}, "loewdin_charges_e": {"Si41": -0.02, "Si49": 0.66, "mean of all atoms": 0.04}, "gap_eV": {"r²SCAN+rVV10": 1.72, "HSE06-D3(BJ)": 2.16}, "band_edges_from_the_vacuum_eV": {"r²SCAN+rVV10": {"highest_filled": -5.43, "lowest_empty": -3.71}, "HSE06-D3(BJ)": {"highest_filled": -5.68, "lowest_empty": -3.53}}, "dipole_e_Å": -0.09}, {"state": "the arriving gas", "is": "a molecule of Cl₂", "lengths_Å": {"Cl83–Cl84": 1.99}, "bonded_neighbours_Å": {"Cl83": "Cl84 1.99", "Cl84": "Cl83 1.99"}, "loewdin_charges_e": {"Cl83": 0.05, "Cl84": 0.05, "mean of all atoms": 0.05}, "homo_lumo_gap_eV": {"r²SCAN+rVV10": 3.47, "HSE06-D3(BJ)": 4.75}}, {"state": "the adsorbed complex", "is": "a minimum off the path, the lowest that was found with the gas whole, which may lie at another site", "energy_eV": -0.28, "lengths_Å": {"Cl83–Cl84": 2.02, "Cl83–H79": 2.27, "Cl83–Si56": 3.45}, "stiff_vibrations_per_cm": [2168, 2171], "bonded_neighbours_Å": {"Si56": "H79 1.50, Si47 2.36, Si48 2.36, Si51 2.41", "H79": "Si56 1.50", "Cl83": "Cl84 2.02", "Cl84": "Cl83 2.02"}, "loewdin_charges_e": {"Si56": 0.17, "H79": -0.05, "Cl83": 0.04, "Cl84": 0.01, "mean of all atoms": 0.04}, "gap_eV": {"r²SCAN+rVV10": 1.28, "HSE06-D3(BJ)": 2.0}, "dipole_e_Å": -0.15}, {"state": "the surface after the step", "is": "a minimum", "energy_eV": -2.18, "lengths_Å": {"Si49–Cl83": 2.06, "Si41–Cl84": 2.14, "Cl83–Cl84": 3.18, "Si49–Si41": 4.11}, "stiff_vibrations_per_cm": [2179, 2183], "bonded_neighbours_Å": {"Si41": "Cl84 2.14, Si34 2.33, Si50 2.35, Si37 2.39", "Si49": "Cl83 2.06, Cl80 2.08, Cl81 2.09, Si48 2.45", "Cl83": "Si49 2.06", "Cl84": "Si41 2.14"}, "loewdin_charges_e": {"Si41": 0.3, "Si49": 0.86, "Cl83": -0.22, "Cl84": -0.18, "mean of all atoms": 0.04}, "gap_eV": {"r²SCAN+rVV10": 1.8, "HSE06-D3(BJ)": 2.24}, "band_edges_from_the_vacuum_eV": {"r²SCAN+rVV10": {"highest_filled": -5.65, "lowest_empty": -3.85}, "HSE06-D3(BJ)": {"highest_filled": -5.92, "lowest_empty": -3.68}}, "dipole_e_Å": -0.23}]}, "structures": {"about": "Positions in Å of the reacting groups and the atoms that hold them, with the vacuum along +z. The minima and saddles are r²SCAN+rVV10's. The slab is periodic in its plane, so two bonded atoms may be printed a cell apart.", "the surface before the step": "Si34 2.70 8.19 12.47; Si37 5.40 5.38 12.31; Si41 4.14 6.78 13.72; Si48 1.37 4.01 13.72; Si49 2.73 5.42 15.00; Si50 5.94 7.66 14.96; Cl80 1.53 6.61 16.19; Cl81 3.81 4.36 16.42", "the surface after the step": "Si34 2.74 8.30 12.26; Si37 5.31 5.37 12.38; Si41 4.15 7.03 13.63; Si48 1.44 3.87 13.98; Si49 2.37 4.36 16.19; Si50 5.98 7.70 14.94; Cl80 2.57 2.60 17.28; Cl81 4.21 5.17 16.72; Cl83 0.84 5.32 17.19; Cl84 2.45 6.85 14.92"}, "run_times": ["r²SCAN+rVV10 relaxation, with the learned potential PET-MAD choosing the steps, 13 runs (80 to 84 atoms): 29 to 103 s each on 16 vCPUs (AMD EPYC, Intel Xeon).", "r²SCAN+rVV10 single point, with a search for lower electronic states, 16 runs (80 to 84 atoms): 50 to 195 s each on 16 vCPUs (AMD EPYC, Intel Xeon, Intel Xeon 6975P-C).", "search for the lowest product with the learned potential PET-MAD and D3(BJ), 2 runs (82 to 84 atoms): 115 to 230 s each on 16 vCPUs (AMD EPYC).", "r²SCAN+rVV10 relaxation of a molecule in the DFT code, with the learned potential PET-MAD choosing the steps, 2 runs (2 atoms): 10 to 11 s each on 8 vCPUs (AMD EPYC).", "r²SCAN+rVV10 single point of a molecule in the DFT code, with a search for lower electronic states, 2 runs (2 atoms): 13 to 14 s each on 8 vCPUs (AMD EPYC).", "relaxations with the learned potential PET-MAD and D3(BJ) (82 atoms): 157 s on 8 vCPUs (AMD EPYC).", "search for the step's paths with the learned potential PET-MAD and D3(BJ), 2 runs (84 atoms): 1,555 to 1,556 s each on 16 vCPUs (AMD EPYC, Intel Xeon).", "starts for a second search with the learned potential PET-MAD and D3(BJ), 2 runs (84 atoms): 148 to 337 s each on 8 vCPUs (AMD EPYC).", "searches for saddles and their ends with a learned potential, and not DFT, 2 runs (84 atoms): 38 to 326 s each on one shared H100.", "r²SCAN+rVV10 search for saddles and their ends in the DFT code, with the learned potential PET-MAD choosing the steps, 2 runs (84 atoms): 4,255 to 8,040 s each on 16 vCPUs (Intel Xeon).", "rev-vdW-DF2 single point of a molecule in the DFT code, with a search for lower electronic states (2 atoms): 9 s on 8 vCPUs (AMD EPYC).", "RPBE single point of a molecule in the DFT code, with a search for lower electronic states (2 atoms): 5 s on 8 vCPUs (AMD EPYC).", "HSE06-D3(BJ) single point of a molecule in the DFT code, with a search for lower electronic states (2 atoms): 9 s on 8 vCPUs (AMD EPYC).", "ωB97M-V single point of a molecule in the DFT code, with a search for lower electronic states (2 atoms): 19 s on 8 vCPUs (AMD EPYC).", "rev-vdW-DF2 single point, with a search for lower electronic states, 5 runs (82 to 84 atoms): 35 to 100 s each on 16 vCPUs (AMD EPYC, Intel Xeon).", "RPBE single point, with a search for lower electronic states, 5 runs (82 to 84 atoms): 26 to 45 s each on 16 vCPUs (AMD EPYC, Intel Xeon).", "HSE06-D3(BJ) single point, with a search for lower electronic states, 3 runs (82 to 84 atoms): 12 to 14 s each on one H200.", "ωB97M-V single point, with a search for lower electronic states, 3 runs (82 to 84 atoms): 30 to 33 s each on one H200.", "r²SCAN+rVV10 force constants by finite differences in the DFT code, 7 runs (82 to 84 atoms): 485 to 1,681 s each on 16 vCPUs (AMD EPYC, AMD EPYC 9755, Intel Xeon 6975P-C, Intel Xeon Platinum 8259CL, Intel Xeon Platinum 8375C).", "r²SCAN+rVV10 force constants by finite differences in the DFT code (2 atoms): 23 s on 8 vCPUs (AMD EPYC).", "single points on a second search's paths with the learned potential PET-MAD and D3(BJ) (84 atoms): 31 s on 4 vCPUs (Intel Xeon).", "rev-vdW-DF2 single points on 3 structures in the DFT code, with a search for lower electronic states (84 atoms): 188 s on 16 vCPUs (Intel Xeon).", "RPBE single points on 3 structures in the DFT code, with a search for lower electronic states (84 atoms): 361 s on 16 vCPUs (Intel Xeon).", "HSE06-D3(BJ) single points on 3 structures in the DFT code, with a search for lower electronic states (84 atoms): 1,022 s on 16 vCPUs (Intel Xeon 6975P-C).", "search for open lines to the bond with the learned potential PET-MAD and D3(BJ) (84 atoms): 547 s on 16 vCPUs (AMD EPYC).", "search for an intact product with the learned potential PET-MAD and D3(BJ) (84 atoms): 385 s on 16 vCPUs (AMD EPYC).", "HSE06-D3(BJ) single point, with a search for lower electronic states (84 atoms): 207 s on 16 vCPUs (AMD EPYC).", "ωB97M-V single point, with a search for lower electronic states (84 atoms): 1,124 s on 16 vCPUs (Intel Xeon).", "HSE06-D3(BJ) single point, with a search for lower electronic states (84 atoms): 16 s on one H100.", "ωB97M-V single point, with a search for lower electronic states (84 atoms): 33 s on one H100."]}